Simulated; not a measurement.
{"formula": "CuAu6Sn", "space_group": "C2/m", "property": "relaxed structure and formation energy", "method": {"name": "r²SCAN", "program": "dft", "known_error": "On alloys and other crystals with few anions or none in our tests, it missed measured formation enthalpies by 0.05 eV per atom and volumes by 1.5% on average. Its competing phases and elements may have used any of our builds. Put on one zero, their energies agreed within 0.13 meV per atom in nine of ten, but about one magnetic run in fifty ended in another state."}, "notes": ["A learned potential took the relaxation's first steps, and DFT finished it. No distortion of lower symmetry was looked for, except any that an order of spins or orbitals brings, so the crystal may be unstable against one.", "The values with spin–orbit coupling rest on a further run, with no atom moved. All the others leave it out.", "The hull is built from a list of measured and predicted phases of these elements, in the same method. Most of those were relaxed by a learned potential and then loosely by DFT, which in a few left the potential's cell as it was.", "In our tests the cohesive energies of 22 transition metals missed by 0.4 eV per atom on average, and a compound carries its elements' errors in proportion.", "The states at the Fermi level are averaged over about 0.1 eV.", "A label such as Au1 counts that element's sites, in the structure's order.", "The formation energy is relative to fcc Cu, fcc Au and grey Sn.", "Our list of phases has no other structure of this formula, so none was compared.", "r²SCAN puts grey tin, the reference for Sn, about 0.1 eV per atom too far below white tin, the metal (against the real difference in Mehl et al., arXiv:2010.07168). So a metal's formation energy can be about 0.1 eV too high for each Sn atom, as our fit to measured intermetallics also finds, with a wide scatter. That changes its energy above the hull only where elemental Sn is a competing phase."], "structure": {"cell": {"a": 5.653, "b": 9.591, "c": 5.212, "beta": 94.41}, "sites": [["Cu", "2a", 0, 0, 0], ["Au", "4i", 0.2465, 0, 0.4464], ["Au", "8j", 0.1163, 0.2286, 0.7542], ["Sn", "2b", 0, 0.5, 0]], "relaxed_in": "r²SCAN", "before_relaxation": {"source": "a calculated one from the Alexandria database", "space_group": "C2/m", "cell": {"a": 5.696, "b": 9.426, "c": 5.503, "beta": 98.54}, "sites": [["Cu", "2a", 0, 0, 0], ["Au", "4i", 0.2468, 0, 0.4476], ["Au", "8j", 0.1141, 0.2285, 0.7546], ["Sn", "2b", 0, 0.5, 0]]}}, "values": {"formation_energy_eV_per_atom": 0.015, "energy_above_hull_meV_per_atom": 65, "cohesive_energy_eV_per_atom": 3.45, "band_gap_eV": 0.0, "states_at_fermi_level_per_eV_per_atom": 0.26, "unenhanced_sommerfeld_coefficient_mJ_per_K2_per_mol_of_atoms": 0.6, "density_g_per_cm3": 16.08, "volume_Å3_per_atom": 17.61, "magnetic_order": "none", "formation_energy_with_spin_orbit_eV_per_atom": 0.017, "band_gap_with_spin_orbit_eV": 0.0, "states_at_fermi_level_with_spin_orbit_per_eV_per_atom": 0.26, "dimensions_of_bonding": 3, "is_polar": false, "nearest_neighbours_Å": {"Cu–Au": 2.62, "Au–Sn": 2.82}, "neighbours": {"Cu": "6 Au (2 at 2.62 and 4 at 2.65 Å) and 2 Sn at 2.83 Å", "Au1": "1 Cu at 2.62 Å, 2 Sn at 2.82 and 3.12 Å and 8 Au at 2.85 to 3.13 Å", "Au2": "1 Cu at 2.65 Å, 9 Au at 2.85 to 3.18 Å and 2 Sn at 3.00 and 3.27 Å", "Sn": "12 Au at 2.82 to 3.27 Å and 2 Cu at 2.83 Å"}, "lowest_mixture_of_other_formulas": [{"formula": "CuAu2", "space_group": "I4/mmm", "share_of_atoms": 0.375, "formation_energy_eV_per_atom": -0.046, "structure_is_from": "Alexandria"}, {"formula": "Au", "share_of_atoms": 0.375}, {"formula": "AuSn", "space_group": "P6_3/mmc", "share_of_atoms": 0.25, "formation_energy_eV_per_atom": -0.13, "structure_is_from": "the Materials Project"}], "energy_above_that_mixture_meV_per_atom": 65}, "notes_on_the_results": {"notes": ["No lower state came from starting with parallel spins."]}, "run_times": {"relaxation_and_ground_state": ["The learned potential PET-MAD, first guess at the structure, which DFT may not use (8 atoms): 20 s on 4 vCPUs (AMD EPYC).", "r²SCAN single point, 4 runs (8 atoms): from 11 s (80 k-points, spin-polarised) to 20 s (240 k-points, spin-polarised, light settings) on 4 vCPUs (AMD EPYC), summing to 61 s.", "r²SCAN single point (8 atoms, 672 k-points): 11 s on 16 vCPUs (AMD EPYC).", "r²SCAN relaxation, 3 runs (8 atoms): from 10 s (288 k-points, 2 steps) to 22 s (672 k-points, 5 steps) on 16 vCPUs (AMD EPYC), summing to 46 s.", "r²SCAN single point with band energies (8 atoms, 320 k-points, bands at 454 k-points): 18 s on 16 vCPUs (AMD EPYC).", "r²SCAN single point with density of states (8 atoms, 126 k-points, 1,008-point k-mesh for the density of states): 11 s on 16 vCPUs (AMD EPYC).", "r²SCAN+SOC single point with density of states (8 atoms, 126 k-points, 1,008-point k-mesh for the density of states): 37 s on 16 vCPUs (AMD EPYC).", "Together these used 38 vCPU-minutes."]}}